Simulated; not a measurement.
{"formula": "Cs2In2(Te4O10)(TeO3)2", "space_group": "P-1", "property": "relaxed structure and ground state", "method": {"name": "r²SCAN+D3", "program": "dft", "in_general": "The crystal is relaxed with density functional theory in a plane-wave PAW code, using r²SCAN+D3, with spin. That is r²SCAN, a meta-GGA functional, with the D3(BJ) correction for dispersion forces. DFT starts from a learned potential's guess (PET-MAD or PET-OMat) where that lies near the starting structure, and from the starting structure too where the guess goes far. A few collinear magnetic orders are tried wherever a moment survives, and the relaxation keeps the starting symmetry unless such an order lowers it. All this is at 0 K, for perfectly ordered crystals, without zero-point energy, spin–orbit coupling or a Hubbard U. D3 adds an attraction between pairs of atoms, whose strength goes by their elements and their numbers of neighbours. It is used with Becke–Johnson damping and without its three-body term. D4 has one, but its pair terms differ too, since they depend on charges and have other fitted numbers. In the binding between layers, chains or molecules, that difference outweighed the triples in about half of 38 crystals that we compared. For some elements the pairs' strength can change abruptly with the number of neighbours, which put steps of up to 75 meV per atom in the energies of their measured crystals as we scaled the cells. Such steps turned up with Cr, Mn, Fe, Co, Ni, Ge, Mo, Tc, Ru, Pd, In, Sn, W, Re, Tl and Pb, though seldom with some of them."}, "notes": ["The dispersion term of r²SCAN+D3 can change abruptly with an atom's number of neighbours. As we scaled measured crystals' cells, this put steps of up to 5 meV per atom in the energies of some with In. We didn't check this crystal or its elements' references for such a step. One could make its cell and energy wrong.", "Its formula, as written here, counts as 2 formula units."], "values": {"volume_Å3_per_atom": 17.95, "density_g_per_cm3": 5.4, "formation_energy_eV_per_atom": -1.424, "band_gap_eV": 3.55, "least_direct_gap_eV": 3.6, "magnetic_order": "none"}, "structure": {"cell": {"a": 5.811, "b": 7.745, "c": 11.299, "alpha": 79.53, "beta": 89.38, "gamma": 69.22}, "sites": [["Cs", "2i", 0.1776, 0.6103, 0.3406], ["In", "1a", 0, 0, 0], ["In", "1f", 0.5, 0, 0.5], ["Te", "2i", 0.0799, 0.8237, 0.6539], ["Te", "2i", 0.2242, 0.506, 0.9215], ["Te", "2i", 0.484, 0.0232, 0.166], ["O", "2i", 0.1104, 0.4693, 0.1022], ["O", "2i", 0.1609, 0.2226, 0.4288], ["O", "2i", 0.1804, 0.7578, 0.919], ["O", "2i", 0.2345, 0.5689, 0.7347], ["O", "2i", 0.2412, 0.1295, 0.9043], ["O", "2i", 0.2759, 0.8912, 0.1488], ["O", "2i", 0.3014, 0.8081, 0.5323], ["O", "2i", 0.4037, 0.0807, 0.6732]], "relaxed_in": "r²SCAN+D3", "starting_structure": "a measured one from the Crystallography Open Database", "before_relaxation": {"space_group": "P-1", "cell": {"a": 5.808, "b": 7.746, "c": 11.288, "alpha": 79.55, "beta": 89.42, "gamma": 69.38}, "sites": [["Cs", "2i", 0.1813, 0.61, 0.3391], ["In", "1a", 0, 0, 0], ["In", "1f", 0.5, 0, 0.5], ["Te", "2i", 0.0766, 0.8259, 0.6523], ["Te", "2i", 0.2215, 0.5085, 0.9205], ["Te", "2i", 0.4861, 0.0241, 0.1659], ["O", "2i", 0.1107, 0.465, 0.1026], ["O", "2i", 0.1648, 0.2218, 0.4293], ["O", "2i", 0.184, 0.7561, 0.9228], ["O", "2i", 0.2338, 0.5731, 0.7342], ["O", "2i", 0.2395, 0.1287, 0.9023], ["O", "2i", 0.2743, 0.8955, 0.1481], ["O", "2i", 0.2936, 0.8137, 0.5306], ["O", "2i", 0.4068, 0.0767, 0.6727]]}}, "measured": ["Measured at 298 K: a = 5.808 Å, b = 7.746 Å, c = 11.288 Å, α = 79.55°, β = 89.42° and γ = 69.38° (Bae et al., Inorganic Chemistry, 2014; COD 4341257). The relaxed volume is the same. In the measured cell, the relaxed fractional coordinates put every atom within 0.06 Å of its measured place."], "notes_on_the_results": {"notes": ["Relaxed Cs₂In₂(Te₄O₁₀)(TeO₃)₂ (its formula unit is taken as CsInTe₃O₈): space group P-1, 26 atoms in the primitive cell, 17.95 Å³ per atom, 5.40 g/cm³", "Neighbours: Cs has 10 O at 2.98 to 3.63 Å [1 more O at 3.96 Å]. In1 and In2 have 6 O at 2.15 to 2.17 Å [InO₆ octahedron, angles 86 to 94°]. Te1 and Te3 have 3 O at 1.86 to 1.91 Å [TeO₃ trigonal pyramid]. Te2 has 4 O at 1.87 to 2.14 Å. O1 has 2 Te at 1.90 and 2.14 Å (102° apart) and 1 Cs at 3.16 Å. O2 and O7 have 1 Te at 1.86 Å, 1 In at 2.15 to 2.16 Å (Te–O–In 121°) and 2 Cs (1 at 3.02 to 3.10 and 1 at 3.41 to 3.63 Å). O3 has 1 Te at 1.87 Å and 1 In at 2.16 Å (Te–O–In 145°). O4 has 2 Te at 1.91 and 2.08 Å (119° apart) and 2 Cs at 3.35 and 3.36 Å. O5 and O8 have 1 Te at 1.87 to 1.88 Å, 1 In at 2.17 Å (Te–O–In 118 to 136°) and 1 Cs at 3.36 to 3.50 Å. O6 has 1 Te at 1.87 Å, 1 In at 2.17 Å (Te–O–In 118°) and 1 Cs at 2.98 Å.", "Formation energy: −1.424 eV per atom, from bcc Cs (space group Im-3m), fcc In (space group Fm-3m, not its usual form), trigonal Te (space group P3_121) and O₂ molecules.", "Magnetism: no moments survive from a start with parallel spins.", "Band gap (r²SCAN+D3): 3.55 eV, indirect, from a point near k = (0.27, 0.55, 0.46) to a point near k = (0.5, 0.37, 0.38). At their nearest, the two edges' k-points lie 0.27 Å⁻¹ apart. The least direct gap is 3.60 eV, at a point near k = (0.44, 0.61, 0.53). Here k is in the reciprocal axes of the conventional cell."]}, "run_times": {"this_calculation": ["The learned potential PET-MAD, first guess at the structure, which DFT may not use (26 atoms): 19 s on 4 vCPUs (Intel Xeon).", "r²SCAN+D3 single point, 2 runs (26 atoms): 10 s (24 k-points, spin-polarised) and 28 s (100 k-points) on 16 vCPUs.", "r²SCAN+D3 relaxation (26 atoms, 24 k-points, 9 steps): 16 s on 16 vCPUs (AMD EPYC).", "r²SCAN+D3 single point with band energies, 3 runs (26 atoms, 24 k-points): from 8 s (bands at 30 k-points) to 32 s (bands at 88 k-points) on 16 vCPUs, summing to 54 s.", "s-dftd3, D3 dispersion energies at several volumes (26 atoms): 2 s on 4 vCPUs (Intel Xeon).", "Together these used 30 vCPU-minutes."]}}